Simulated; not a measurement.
{"formula": "CaMnIn4Se8", "space_group": "R3m", "property": "magnetic ground state among collinear orders", "method": {"name": "r²SCAN+rVV10", "program": "dft", "known_error": "On metals of V to Ni other than oxides and halides in our tests, it told rightly whether a magnet has a net moment or is an antiferromagnet in 82 of 96, made strong magnets' net moments 14% too large on average, and gave moments to 13 of 22 that have no magnetic order. Its competing phases and elements may have used any of our builds. Put on one zero, their energies agreed within 0.13 meV per atom in nine of ten, but about one magnetic run in fifty ended in another state."}, "notes": ["The moments are spins alone, and a site's is that within a sphere whose radius is about 0.4 of its atom's shortest bond.", "Plain r²SCAN's moments in the antiferromagnetic metals that we tested were about right where the measured ones are large, but 1 to 2 μB too high where those are about 2 μB or less. Plain r²SCAN also gives moments, small or large, to many metals that have no magnetic order."], "caution": "Some of these results are doubtful; see the notes after them.", "values": {"magnetic_order": "antiferromagnetic", "kind_of_order_is_decided_in_this_method": true, "net_moment_μB_per_formula_unit": 0.0, "site_moments_μB": {"Mn": [4.36, -4.36]}, "list_of_orders": [{"order": "the ground state's order (spins opposed in 2/3 of the Mn–Mn pairs at 8.06 Å)", "energy_meV_per_magnetic_atom": -9.3}, {"order": "spins opposed in 1/3 of the Mn–Mn pairs at 8.06 Å", "energy_meV_per_magnetic_atom": -6.1}, {"order": "spins opposed in all of the Mn–Mn pairs at 8.06 Å", "energy_meV_per_magnetic_atom": -4.0}, {"order": "parallel spins", "energy_meV_per_magnetic_atom": 0}]}, "structure": {"cell": {"a": 8.131, "c": 19.661}, "sites": [["Ca", "3a", 0, 0, 0], ["Mn", "3a", 0, 0, 0.3769], ["In", "3a", 0, 0, 0.7615], ["In", "9b", 0.1617, 0.8383, 0.2156], ["Se", "3a", 0, 0, 0.1396], ["Se", "3a", 0, 0, 0.6246], ["Se", "9b", 0.1521, 0.8479, 0.466], ["Se", "9b", 0.1849, 0.8151, 0.9618]], "relaxed_in": "r²SCAN+rVV10", "starting_structure": "a calculated one from the Alexandria database"}, "ground_state": {"method": "r²SCAN+rVV10", "program": "dft", "energy_above_hull_meV_per_atom": 71}, "notes_on_the_results": {"notes": ["By their coarse meshes of k-points, the list's energies can be several meV off.", "Spins are opposed in 2/3 of the Mn–Mn pairs at 8.06 Å and in 2/3 at 8.13 Å. The spins form alternating (012) layers, 5.7 Å apart. With its spins parallel, the net moment is 4.99 μB per formula unit, which counts the spin outside the spheres too.", "This is the lowest state found from four collinear starts. The list's distances and energies, per Mn, are from rougher runs with fewer k-points, on the structure relaxed from parallel spins. With the full k-points, and relaxed only where that promised a gain, this state lies 9.2 meV per Mn below parallel spins. Relaxing this order promised next to no gain, so its structure is the one to which the parallel start relaxed.", "The ground state's bands, in r²SCAN+rVV10, touch or overlap only slightly, and that functional can close a real gap."]}}